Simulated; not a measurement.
{"formula": "TiRhGa3", "space_group": "Pm-3m", "property": "Bader charges", "method": {"name": "r²SCAN, with Bader's analysis of the density", "program": "our DFT code", "known_error": "In our tests on over 100 crystals, our DFT code's and VASP's mean charges of an element differed by 0.01 e in the median, and by about 0.3 e at most, in perchlorates, where our DFT code's match a calculation with all the electrons."}, "notes": ["Sites are numbered by element in the order of the structure's list, and are given only where an element's atoms differ by 0.05 e or more.", "A Bader charge is not an oxidation state: in a salt it's usually smaller, and in an alloy it also counts how the atoms share the space.", "Our own script averages the atoms' charges, and gives any maximum of the density on a bond between two like atoms of a non-metal or metalloid to those atoms.", "Electrons between the atoms, as in an electride, count as an atom's unless the density has a maximum there.", "The remaining notes are on the crystal's structure and ground state.", "r²SCAN can give a metal moments that are too large, or that the real one lacks, and can choose the wrong order."], "structure": {"cell": {"a": 6.106}, "sites": [["Ti", "3c", 0, 0.5, 0.5], ["Rh", "3d", 0.5, 0, 0], ["Ga", "1b", 0.5, 0.5, 0.5], ["Ga", "8g", 0.2231, 0.2231, 0.2231]], "relaxed_in": "r²SCAN", "starting_structure": "a calculated one from the Alexandria database"}, "values": {"mean_charges_e": {"Ti": 1.27, "Rh": -1.12, "Ga": -0.05}, "charges_of_unlike_sites_e": {"Ga1": -0.47, "Ga2": 0.0}, "mean_basin_volumes_Å3": {"Ti": 11.1, "Rh": 18.5, "Ga": 15.5}}, "ground_state": {"method": "r²SCAN", "program": "our DFT code", "energy_above_hull_meV_per_atom": 68, "magnetic_order": "antiferromagnetic"}, "run_times": {"this_property": ["Our DFT code, r²SCAN single point with Bader charges (30 atoms, 216 k-points, spin-polarised): 3.4 min on 16 vCPUs (Intel Xeon)."]}}